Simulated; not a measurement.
{"formula": "La2Pd3AuZn4", "space_group": "P-4m2", "property": "optical response and colour of a metal", "method": {"name": "r²SCAN", "program": "dft", "known_error": "In our tests on 21 metals, its reflectance near 633 nm missed the measured one by 4 percentage points in the median, but by 19 to 28 in copper, TiN and AuAl₂, and in an earlier test by 38 in VN."}, "notes": ["The spectrum is that of independent particles, without local fields or spin–orbit coupling. The free electrons' damping isn't calculated, but taken as 0.1 eV. The transitions between bands are smeared by 0.1 eV, and their lifetimes, which would smooth peaks and dips, are left out.", "A reflectance is a flat surface's at normal incidence, and the colour is that of its mirror reflection in daylight. They and ε are means over polarisations. The film is free-standing and has that mean ε, and the sunlight is AM1.5G. The sphere is far smaller than the wavelength, and a value for a range is a mean over photon energy.", "r²SCAN misplaces the f levels of La, so the transitions from or to them are unreliable.", "The lowest plasmon is taken as the first energy at which ε₁ rises through zero with an ε₂ under 2, or under 5 if that zero is sharp. The strongest peak of energy loss can lie far higher. Over 8 eV ε₁ often grazes zero, so the plasmon can be many eV wide, and another zero could have counted. Its energy hasn't been tested against measurement."], "structure": {"cell": {"a": 4.362, "c": 10.347}, "sites": [["La", "2g", 0, 0.5, 0.247], ["Pd", "1a", 0, 0, 0], ["Pd", "2g", 0, 0.5, 0.6272], ["Au", "1b", 0.5, 0.5, 0], ["Zn", "1c", 0.5, 0.5, 0.5], ["Zn", "1d", 0, 0, 0.5], ["Zn", "2g", 0, 0.5, 0.8692]], "relaxed_in": "r²SCAN", "starting_structure": "a calculated one from the Alexandria database"}, "values": {"unscreened_plasma_energy_of_free_electrons_eV": 4.71, "least_unscreened_plasma_energy_over_polarisations_eV": 3.85, "polarisation_of_plasmon_and_onset": "across c", "lowest_plasmon_eV": 10.75, "interband_onset_eV": null, "reflectance_percent": {"450 nm": 49, "550 nm": 60, "633 nm": 58, "650 nm": 58}, "permittivity_at_633_nm": {"ε1": -5.5, "ε2": 14}, "interband_ε2": {"0.5 eV": 81, "0.75 eV": 52, "1 eV": 37, "1.25 eV": 25, "1.5 eV": 15, "2 eV": 14, "3 eV": 8.1, "5 eV": 4.6}, "plasmonic_quality_−ε1/ε2_at_633_nm": 0.4, "colour_CIELAB": {"L*": 81, "a*": -5, "b*": 9, "C*": 10}, "sunlight_absorbed_by_an_opaque_piece_percent": 33, "daylight_through_a_10_nm_film_percent": 31, "width_of_hyperbolic_range_eV": 0.0, "absorption_of_a_small_sphere_in_water_um2_per_um3": {"400 to 700 nm": 25, "700 to 1350 nm": 5.0}, "mean_interband_ε2_from_800_to_2500_nm": 38}, "ground_state": {"method": "r²SCAN", "program": "dft", "energy_above_hull_meV_per_atom": 44, "magnetic_order": "none"}, "notes_on_the_results": {"notes": ["The free electrons' plasma energy is 4.71 eV (5.1 across c and 3.9 along c). The plasmon is given for light polarised across c, where the crystal conducts best. That polarisation's ε₁ first rises through zero at 6.88 eV, but with an ε₂ of 3.1 that is too damped to count as a plasmon. With such a loss a zero counts only if its width is under a fifth of its energy, and this one's width is 4.84 eV. The lowest zero that is sharp, or has little loss, is the plasmon at 10.75 eV.", "For light polarised across c, the ε₂ of the transitions between bands is already over 1 at 0.3 eV, the lowest energy that is looked at, so no onset is given. A clear window, in which it stays under 1 just above the plasmon, is looked for only where the plasmon lies under 5 eV.", "At 633 nm, depending on the polarisation, it reflects 55% across c and 64% along c, a contrast of 9 points.", "The absorption of a small sphere of it in water has no strong, clear peak between 0.5 and 5 eV, but rises to 86 μm² per μm³ by 5 eV. The sphere's plasmon needs ε₁ near −3.5 and a small ε₂.", "From 4.97 eV to 5.55 eV, ε₁ is negative for one polarisation and positive for another, and that is the widest of several such stretches. But to count as hyperbolic it has to be larger in size than ε₂ in both, and no such range is 0.05 eV wide. Within that stretch it comes nearest at 5.16 eV, where ε is −1.2 + 4.8i across c and 0.78 + 5.0i along c."]}, "run_times": {"this_property": ["r²SCAN single point with independent-particle optics (10 atoms, 294 k-points, 147-point k-mesh for the optics, 172 bands, k·p interpolation between the k-points): 82 s on 4 vCPUs (AMD EPYC)."]}}